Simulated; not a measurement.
{"formula": "CrNiSi", "space_group": "Pnma", "property": "Bader charges", "method": {"name": "r²SCAN, with Bader's analysis of the density", "program": "our DFT code", "known_error": "In our tests on over 100 crystals, our DFT code's and VASP's mean charges of an element differed by 0.01 e in the median, and by about 0.3 e at most, in perchlorates, where our DFT code's match a calculation with all the electrons."}, "notes": ["A Bader charge is not an oxidation state: in a salt it's usually smaller, and in an alloy it also counts how the atoms share the space.", "Our own script averages the atoms' charges, and gives any maximum of the density on a bond between two like atoms of a non-metal or metalloid to those atoms.", "Electrons between the atoms, as in an electride, count as an atom's unless the density has a maximum there.", "The remaining notes are on the crystal's structure and ground state.", "r²SCAN can give a metal moments that are too large, or that the real one lacks, and can choose the wrong order.", "r²SCAN's large moments on Cr made several metals' volumes over 5% too large in our tests."], "caution": "The crystal's structure or ground state is in some doubt; see the notes after the results.", "structure": {"cell": {"a": 5.879, "b": 3.684, "c": 6.808}, "sites": [["Cr", "4c", 0.0178, 0.25, 0.1774], ["Ni", "4c", 0.1541, 0.25, 0.5624], ["Si", "4c", 0.2741, 0.25, 0.8769]], "relaxed_in": "r²SCAN", "starting_structure": "a calculated one from the Materials Project"}, "values": {"mean_charges_e": {"Cr": 0.85, "Ni": -0.71, "Si": -0.14}, "mean_basin_volumes_Å3": {"Cr": 10.8, "Ni": 12.8, "Si": 13.3}}, "ground_state": {"method": "r²SCAN", "program": "our DFT code", "energy_above_hull_meV_per_atom": 0, "magnetic_order": "antiferromagnetic"}, "notes_on_the_results": {"notes": ["The remaining notes are on the crystal's structure and ground state.", "In its magnetic order, a distortion shifts atoms by up to 0.02 Å, which is averaged out in the structure that is given."]}, "run_times": {"this_property": ["Our DFT code, r²SCAN single point with Bader charges (24 atoms, 294 k-points, spin-polarised): 2.5 min on 16 vCPUs (AMD EPYC)."]}}